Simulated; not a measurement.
{"series": "Ions by the loss of Cp from MCp2Cl, in the gas", "what_changes": "the central atom, M", "about": "These values are gathered from the members' own records, and the series may have further members that aren't given here. A pair of members is compared in the methods that have both. The methods disagree on it if two put it in opposite orders, each by more than any stated margin, and it's otherwise too close to tell if one is within that margin. Signs are counted likewise. A percentage is null where the mean size is within the margin. Agreement between methods doesn't show that they're right.", "quantities": [{"quantity": "the threshold at 0 K of dissociative attachment, with the electron on what is lost, in eV", "methods_and_checks": ["A threshold is the least energy that an electron has to bring for the parts at rest, with no barrier or resonance calculated, and a negative one means that the step gives out energy. Single points in PySCF, in a triple-zeta basis with diffuse functions (quadruple zeta for CCSD(T)), on ωB97X-D3(BJ) structures, with a shared spin–orbit shift and, unless the value is vertical, zero-point energy. A member may never have been made. Each ion has the lowest form that any start reached. Other isomers weren't searched for, and may lie lower. Thresholds of attachment aren't checked against measurements."], "members": [{"member": "e⁻ + TiCp2Cl → TiCpCl + Cp⁻", "ωB97M-V": 1.78, "PBE0-D3(BJ)": 1.84, "r²SCAN-D4": 1.92, "B2GP-PLYP-D3(BJ)": 1.98}, {"member": "e⁻ + ZrCp2Cl → ZrCpCl + Cp⁻", "ωB97M-V": 2.78, "PBE0-D3(BJ)": 2.68, "r²SCAN-D4": 2.59, "B2GP-PLYP-D3(BJ)": 2.85}, {"member": "e⁻ + HfCp2Cl → HfCpCl + Cp⁻", "note": "The methods disagree on the spin of HfCpCl: the triplet is lower in r²SCAN-D4, by up to 0.03 eV. The relaxed HfCpCl is taken as the singlet in every method. In ωB97M-V, HfCpCl is a mixture of spins (⟨S²⟩ is 0.45, against 0.00 for a pure singlet), and no energy is corrected for that.", "ωB97M-V": 2.74, "PBE0-D3(BJ)": 2.81, "r²SCAN-D4": 2.8, "B2GP-PLYP-D3(BJ)": 2.92}, {"member": "e⁻ + MoCp2Cl → MoCpCl + Cp⁻", "ωB97M-V": 1.83, "PBE0-D3(BJ)": 1.76, "r²SCAN-D4": 1.73, "B2GP-PLYP-D3(BJ)": 2.01}], "agreement": {"margin": 0.05, "all methods": {"on_each_member's_sign": {"agree": 4, "disagree": 0}, "on_each_pair's_order": {"agree": 4, "disagree": 0, "too_close_to_tell": 2}}, "PBE0-D3(BJ) against ωB97M-V": {"on_each_member's_sign": {"agree": 4, "disagree": 0}, "on_each_pair's_order": {"agree": 4, "disagree": 0, "too_close_to_tell": 2}, "mean_difference": -0.01, "mean_absolute_difference_as_percent_of_the_mean_size": 3.3, "mean_absolute_difference_in_changes_between_members_as_percent_of_their_mean_size": 16.4}, "r²SCAN-D4 against ωB97M-V": {"on_each_member's_sign": {"agree": 4, "disagree": 0}, "on_each_pair's_order": {"agree": 4, "disagree": 0, "too_close_to_tell": 2}, "mean_difference": -0.0225, "mean_absolute_difference_as_percent_of_the_mean_size": 5.4, "mean_absolute_difference_in_changes_between_members_as_percent_of_their_mean_size": 29.4}, "B2GP-PLYP-D3(BJ) against ωB97M-V": {"on_each_member's_sign": {"agree": 4, "disagree": 0}, "on_each_pair's_order": {"agree": 4, "disagree": 0, "too_close_to_tell": 2}, "mean_difference": 0.157, "mean_absolute_difference_as_percent_of_the_mean_size": 6.9, "mean_absolute_difference_in_changes_between_members_as_percent_of_their_mean_size": 10.0}}}, {"quantity": "the threshold at 0 K of dissociative ionisation, in eV", "methods_and_checks": ["A threshold is the least energy that an electron has to bring for the parts at rest, with no barrier or resonance calculated, and a negative one means that the step gives out energy. Single points in PySCF, in a triple-zeta basis with diffuse functions (quadruple zeta for CCSD(T)), on ωB97X-D3(BJ) structures, with a shared spin–orbit shift and, unless the value is vertical, zero-point energy. A member may never have been made. Each ion has the lowest form that any start reached. Other isomers weren't searched for, and may lie lower. The check that follows covers only the members that are marked as within it. On 16 measured thresholds of dissociative ionisation (of halomethanes, three hydrides and three carbonyls), ωB97M-V is off by a mean of 0.25 eV (2.1%), which passes the limit of 3% that was set beforehand, as do its trends."], "members": [{"member": "e⁻ + TiCp2Cl → TiCpCl⁺ + Cp + 2 e⁻", "ωB97M-V": 10.36, "PBE0-D3(BJ)": 10.31, "r²SCAN-D4": 10.34, "B2GP-PLYP-D3(BJ)": 10.54}, {"member": "e⁻ + ZrCp2Cl → ZrCpCl⁺ + Cp + 2 e⁻", "ωB97M-V": 10.77, "PBE0-D3(BJ)": 10.72, "r²SCAN-D4": 10.7, "B2GP-PLYP-D3(BJ)": 11.01}, {"member": "e⁻ + HfCp2Cl → HfCpCl⁺ + Cp + 2 e⁻", "ωB97M-V": 11.08, "PBE0-D3(BJ)": 10.96, "r²SCAN-D4": 10.93, "B2GP-PLYP-D3(BJ)": 11.21}, {"member": "e⁻ + MoCp2Cl → MoCpCl⁺ + Cp + 2 e⁻", "ωB97M-V": 10.25, "PBE0-D3(BJ)": 9.99, "r²SCAN-D4": 9.9, "B2GP-PLYP-D3(BJ)": 10.43}], "agreement": {"margin": 0.05, "all methods": {"on_each_member's_sign": {"agree": 4, "disagree": 0}, "on_each_pair's_order": {"agree": 6, "disagree": 0}}, "PBE0-D3(BJ) against ωB97M-V": {"on_each_member's_sign": {"agree": 4, "disagree": 0}, "on_each_pair's_order": {"agree": 6, "disagree": 0}, "mean_difference": -0.12, "mean_absolute_difference_as_percent_of_the_mean_size": 1.1, "mean_absolute_difference_in_changes_between_members_as_percent_of_their_mean_size": 24.1}, "r²SCAN-D4 against ωB97M-V": {"on_each_member's_sign": {"agree": 4, "disagree": 0}, "on_each_pair's_order": {"agree": 6, "disagree": 0}, "mean_difference": -0.147, "mean_absolute_difference_as_percent_of_the_mean_size": 1.4, "mean_absolute_difference_in_changes_between_members_as_percent_of_their_mean_size": 36.9}, "B2GP-PLYP-D3(BJ) against ωB97M-V": {"on_each_member's_sign": {"agree": 4, "disagree": 0}, "on_each_pair's_order": {"agree": 6, "disagree": 0}, "mean_difference": 0.183, "mean_absolute_difference_as_percent_of_the_mean_size": 1.7, "mean_absolute_difference_in_changes_between_members_as_percent_of_their_mean_size": 11.4}}}, {"quantity": "the threshold at 0 K of dissociative attachment, with the electron on what remains, in eV", "methods_and_checks": ["A threshold is the least energy that an electron has to bring for the parts at rest, with no barrier or resonance calculated, and a negative one means that the step gives out energy. Single points in PySCF, in a triple-zeta basis with diffuse functions (quadruple zeta for CCSD(T)), on ωB97X-D3(BJ) structures, with a shared spin–orbit shift and, unless the value is vertical, zero-point energy. A member may never have been made. Each ion has the lowest form that any start reached. Other isomers weren't searched for, and may lie lower. Thresholds of attachment aren't checked against measurements."], "members": [{"member": "e⁻ + TiCp2Cl → TiCpCl⁻ + Cp", "note": "The doublet of TiCpCl⁻ lies too close to its quartet to be sure of its spin.", "ωB97M-V": 3.09, "PBE0-D3(BJ)": 2.94, "r²SCAN-D4": 2.88, "B2GP-PLYP-D3(BJ)": 3.29}, {"member": "e⁻ + ZrCp2Cl → ZrCpCl⁻ + Cp", "note": "The methods disagree on the spin of ZrCpCl⁻: the doublet is lower in ωB97M-V, by up to 0.03 eV. The relaxed ZrCpCl⁻ is taken as the quartet in every method.", "ωB97M-V": 3.88, "PBE0-D3(BJ)": 3.56, "r²SCAN-D4": 3.38, "B2GP-PLYP-D3(BJ)": 3.98}, {"member": "e⁻ + HfCp2Cl → HfCpCl⁻ + Cp", "ωB97M-V": 3.91, "PBE0-D3(BJ)": 3.92, "r²SCAN-D4": 3.8, "B2GP-PLYP-D3(BJ)": 4.03}, {"member": "e⁻ + MoCp2Cl → MoCpCl⁻ + Cp", "ωB97M-V": 2.7, "PBE0-D3(BJ)": 2.75, "r²SCAN-D4": 2.68, "B2GP-PLYP-D3(BJ)": 2.85}], "agreement": {"margin": 0.05, "all methods": {"on_each_member's_sign": {"agree": 4, "disagree": 0}, "on_each_pair's_order": {"agree": 5, "disagree": 0, "too_close_to_tell": 1}}, "PBE0-D3(BJ) against ωB97M-V": {"on_each_member's_sign": {"agree": 4, "disagree": 0}, "on_each_pair's_order": {"agree": 5, "disagree": 0, "too_close_to_tell": 1}, "mean_difference": -0.103, "mean_absolute_difference_as_percent_of_the_mean_size": 3.9, "mean_absolute_difference_in_changes_between_members_as_percent_of_their_mean_size": 28.7}, "r²SCAN-D4 against ωB97M-V": {"on_each_member's_sign": {"agree": 4, "disagree": 0}, "on_each_pair's_order": {"agree": 5, "disagree": 0, "too_close_to_tell": 1}, "mean_difference": -0.21, "mean_absolute_difference_as_percent_of_the_mean_size": 6.2, "mean_absolute_difference_in_changes_between_members_as_percent_of_their_mean_size": 34.8}, "B2GP-PLYP-D3(BJ) against ωB97M-V": {"on_each_member's_sign": {"agree": 4, "disagree": 0}, "on_each_pair's_order": {"agree": 5, "disagree": 0, "too_close_to_tell": 1}, "mean_difference": 0.143, "mean_absolute_difference_as_percent_of_the_mean_size": 4.2, "mean_absolute_difference_in_changes_between_members_as_percent_of_their_mean_size": 7.5}}}]}